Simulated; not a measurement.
{"formula": "C14H15N5O", "space_group": "P-1", "property": "orbital make-up of the electronic states", "method": {"name": "r²SCAN+rVV10, with Löwdin's projections of the states", "program": "our DFT code", "known_error": "In our tests on 61 crystals, our DFT code and VASP agreed within 0.05 eV on a centre and 1 point on a share nine times in ten, but another choice of orbitals often changes a share by 10 to 60% of itself, and typically moves a centre by 0.1 eV, or by 0.3 for an early metal's d and 0.7 for a metal's p."}, "notes": ["Our DFT code projects the states on free atoms' orbitals, made orthogonal by Löwdin's method, and our own script averages over energy, so counts and shares are approximate.", "A shell's centre is the mean energy of the middle 80% of its filled states, over all its element's atoms, and its marks are the means around their 10% and 90% points. Its count includes its share of the bonds, so a formally empty shell has one too.", "Energies are from the valence-band top, and states are counted down to −12 eV. A shell may have gaps between its marks, so its centre is a mean and needn't be a level. Weight in a distant band can pull a mark far out, and the centre too.", "The shares of the highest filled and the lowest empty state are means over any states that are degenerate with them. Those within 0.3 eV can differ, since a flatter band nearby can outweigh that state.", "The rest of the states lies in shells that aren't named, such as most elements' outer s, or in no orbital, as between the atoms."], "caution": "Some of these results are doubtful; see the notes after them.", "values": {"filled_shells": {"C 2p": {"electrons_per_atom": 2.6, "centre_eV": -5.98, "lower_mark_eV": -9.7, "upper_mark_eV": -2.3}, "H 1s": {"electrons_per_atom": 0.7, "centre_eV": -6.63, "lower_mark_eV": -10.4, "upper_mark_eV": -3.6}, "O 2p": {"electrons_per_atom": 4.7, "centre_eV": -4.07, "lower_mark_eV": -7.4, "upper_mark_eV": -1.7}, "N 2p": {"electrons_per_atom": 3.3, "centre_eV": -5.34, "lower_mark_eV": -10.2, "upper_mark_eV": -1.4}}, "shares_within_0.3_eV_of_the_valence_band_top_percent": {"N 2p": 45, "C 2p": 43, "H 1s": 7, "O 2p": 4, "the rest": 2}, "shares_within_0.3_eV_of_the_conduction_band_bottom_percent": {"C 2p": 50, "N 2p": 38, "O 2p": 7, "H 1s": 1, "the rest": 4}, "shares_of_the_highest_filled_state_percent": {"N 2p": 47, "C 2p": 42, "H 1s": 7, "O 2p": 3, "the rest": 2}, "shares_of_the_lowest_empty_state_percent": {"C 2p": 47, "N 2p": 41, "O 2p": 8, "H 1s": 1, "the rest": 3}}, "structure": {"cell": {"a": 5.91, "b": 10.058, "c": 10.626, "alpha": 93.17, "beta": 98.93, "gamma": 102.21}, "sites": [["C", "2i", -0.0031, 0.4966, 0.1882], ["C", "2i", 0.0523, 0.6254, 0.1246], ["C", "2i", 0.1178, 0.2976, 0.8981], ["C", "2i", 0.1355, 0.8596, 0.0167], ["C", "2i", 0.1524, 0.0424, 0.345], ["C", "2i", 0.1612, 0.9156, 0.3847], ["C", "2i", 0.1789, 0.6595, 0.476], ["C", "2i", 0.3042, 0.7812, 0.0369], ["C", "2i", 0.3282, 0.25, 0.2456], ["C", "2i", 0.3337, 0.1181, 0.2899], ["C", "2i", 0.3533, 0.8558, 0.3706], ["C", "2i", 0.4394, 0.3286, 0.5965], ["C", "2i", 0.463, 0.0673, 0.6839], ["C", "2i", 0.4739, 0.9398, 0.7226], ["H", "2i", 0.003, 0.0856, 0.3567], ["H", "2i", 0.0043, 0.6409, 0.4174], ["H", "2i", 0.0195, 0.8616, 0.4285], ["H", "2i", 0.1718, 0.956, 0.9741], ["H", "2i", 0.1775, 0.7167, 0.5665], ["H", "2i", 0.215, 0.561, 0.4978], ["H", "2i", 0.291, 0.3337, 0.8742], ["H", "2i", 0.3208, 0.4704, 0.165], ["H", "2i", 0.2972, 0.2842, 0.5166], ["H", "2i", 0.3112, 0.1075, 0.6958], ["H", "2i", 0.33, 0.8821, 0.7635], ["H", "2i", 0.3745, 0.3132, 0.6863], ["H", "2i", 0.476, 0.8144, 0.01], ["H", "2i", 0.4802, 0.301, 0.2056], ["H", "2i", 0.4886, 0.4384, 0.5911], ["O", "2i", 0.1917, 0.5403, 0.7746], ["N", "2i", 0.0761, 0.1799, 0.9514], ["N", "2i", 0.1524, 0.3066, 0.2515], ["N", "2i", 0.1725, 0.4285, 0.1997], ["N", "2i", 0.2636, 0.6643, 0.0908], ["N", "2i", 0.3563, 0.7282, 0.4068]], "relaxed_in": "r²SCAN+rVV10", "starting_structure": "a measured one from the Crystallography Open Database"}, "ground_state": {"method": "r²SCAN+rVV10", "program": "our DFT code", "energy_above_hull_meV_per_atom": 234, "magnetic_order": "none"}, "notes_on_the_results": {"notes": ["What a shell has below the lowest energy that is counted, as in the 2s bands of N, O and F, is left out, so its count can be short. That limit may run through a band here, so the marks and centres of H 1s and N 2p may depend on it.", "The remaining notes are on the crystal's structure and ground state.", "Its volume ends 8% smaller than in the measured structure from which it began. The calculation leaves out thermal and zero-point expansion.", "In our tests on crystals of molecules, so narrow a gap in r²SCAN+rVV10 was typically 25 to 40% narrower than HSE06's, which may itself be too narrow."]}, "run_times": {"this_property": ["Our DFT code, r²SCAN+rVV10 single point with density of states (70 atoms, 45 k-points, 360-point k-mesh for the density of states): 3.2 min on 16 vCPUs (AMD EPYC)."]}}